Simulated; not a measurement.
{"formula": "Ca3Pt9B2As", "space_group": "P-3m1", "property": "relaxed structure and formation energy", "method": {"name": "r²SCAN", "program": "our DFT code", "known_error": "On alloys and other crystals with few anions or none in our tests, it missed measured formation enthalpies by 0.05 eV per atom and volumes by 1.5% on average. Its competing phases and elements may have used any of our builds. Put on one zero, their energies agreed within 0.13 meV per atom in nine of ten, but about one magnetic run in fifty ended in another state."}, "notes": ["A learned potential took the relaxation's first steps, and DFT finished it. No distortion of lower symmetry was looked for, except any that an order of spins or orbitals brings, so the crystal may be unstable against one.", "The values with spin–orbit coupling rest on a further run, with no atom moved. All the others leave it out. In our tests on six compounds, our DFT code and VASP differed by 0.01 eV per atom on average in the coupling's effect on the formation energy.", "The hull is built from a list of measured and predicted phases of these elements, in the same method. Most of those were relaxed by a learned potential and then loosely by DFT, which in a few left the potential's cell as it was.", "In our tests the cohesive energies of 22 transition metals missed by 0.4 eV per atom on average, and a compound carries its elements' errors in proportion.", "The states at the Fermi level are averaged over about 0.1 eV.", "A label such as Ca1 counts that element's sites, in the structure's order.", "Our list of phases has no other structure of this formula, so none was compared."], "values": {"formation_energy_eV_per_atom": -0.726, "energy_above_hull_meV_per_atom": 99, "cohesive_energy_eV_per_atom": 5.57, "band_gap_eV": 0.0, "states_at_fermi_level_per_eV_per_atom": 0.26, "unenhanced_sommerfeld_coefficient_mJ_per_K2_per_mol_of_atoms": 0.61, "density_g_per_cm3": 12.79, "volume_Å3_per_atom": 17.07, "magnetic_order": "none", "formation_energy_with_spin_orbit_eV_per_atom": -0.679, "band_gap_with_spin_orbit_eV": 0.0, "states_at_fermi_level_with_spin_orbit_per_eV_per_atom": 0.28, "dimensions_of_bonding": 3, "is_polar": false, "nearest_neighbours_Å": {"Pt–B": 2.08, "Pt–As": 2.51, "Ca–Pt": 2.88}, "neighbours": {"Ca1": "12 Pt (6 at 2.88 and 6 at 3.02 Å) [cuboctahedron]", "Ca2": "9 Pt (6 at 3.03 and 3 at 3.35 Å) and 3 As at 3.46 Å", "Pt1": "2 B at 2.14 Å (180° apart), 2 Ca at 2.88 Å and 4 Pt at 2.88 Å", "Pt2": "1 B at 2.08 Å, 1 As at 2.51 Å, 6 Pt (2 at 2.81, 2 at 2.94 and 2 at 3.06 Å) and 4 Ca (1 at 3.02, 2 at 3.03 and 1 at 3.35 Å)", "B": "6 Pt (3 at 2.08 and 3 at 2.14 Å) [BPt₆ octahedron, angles 84 to 93°]", "As": "6 Pt at 2.51 Å and 6 Ca at 3.46 Å"}, "shortest_distances_of_other_pairs_Å": {"Ca–Ca": 3.85}, "lowest_mixture_of_other_formulas": [{"formula": "Ca3Pt7B2", "space_group": "R-3m", "share_of_atoms": 0.356, "formation_energy_eV_per_atom": -0.917, "structure_is_by_analogy": true}, {"formula": "CaPt6B2", "space_group": "P6/mmm", "share_of_atoms": 0.333, "formation_energy_eV_per_atom": -0.641, "structure_is_by_analogy": true}, {"formula": "CaPt2", "space_group": "Fd-3m", "share_of_atoms": 0.189, "formation_energy_eV_per_atom": -1.024, "structure_is_from": "the Materials Project"}, {"formula": "CaPt4As6", "space_group": "C2/c", "share_of_atoms": 0.122, "formation_energy_eV_per_atom": -0.748, "structure_is_by_analogy": true}], "energy_above_that_mixture_meV_per_atom": 99}, "structure": {"cell": {"a": 5.752, "c": 8.937}, "sites": [["Ca", "1a", 0, 0, 0], ["Ca", "2d", "1/3", "2/3", 0.3908], ["Pt", "3e", 0.5, 0, 0], ["Pt", "6i", 0.1628, 0.8372, 0.7143], ["B", "2d", "1/3", "2/3", 0.849], ["As", "1b", 0, 0, 0.5]], "relaxed_in": "r²SCAN", "before_relaxation": {"source": "a calculated one from the Alexandria database", "space_group": "P-3m1", "cell": {"a": 5.814, "c": 8.987}, "sites": [["Ca", "1a", 0, 0, 0], ["Ca", "2d", "1/3", "2/3", 0.3887], ["Pt", "3e", 0.5, 0, 0], ["Pt", "6i", 0.1628, 0.8372, 0.7149], ["B", "2d", "1/3", "2/3", 0.8493], ["As", "1b", 0, 0, 0.5]]}}, "notes_on_the_results": {"notes": ["Through its 3 As, Ca2 shares edges with 3 Ca, and corners with 9 Ca (Ca–As–Ca 112 to 180°). That count leaves out Pt and B.", "The formation energy is relative to fcc Ca, fcc Pt, α-rhombohedral B and black As (not its usual form).", "No lower state came from starting with parallel spins."]}, "run_times": {"relaxation_and_ground_state": ["The learned potential PET-MAD, first guess at the structure, which DFT may not use (15 atoms): 7 s on 4 vCPUs (AMD EPYC).", "Our DFT code, r²SCAN single point, 4 runs (15 atoms): from 20 s (48 k-points, spin-polarised) to 43 s (144 k-points, spin-polarised, light settings) on 4 vCPUs (Intel Xeon), summing to 2.1 min.", "Our DFT code, r²SCAN single point (15 atoms, 450 k-points): 14 s on 16 vCPUs (Intel Xeon).", "Our DFT code, r²SCAN relaxation (15 atoms, 196 k-points, 6 steps): 17 s on 16 vCPUs (Intel Xeon).", "Our DFT code, r²SCAN single point with band energies (15 atoms, 240 k-points, bands at 117 k-points): 30 s on 16 vCPUs (Intel Xeon).", "Our DFT code, r²SCAN single point with density of states (15 atoms, 100 k-points, 800-point k-mesh for the density of states): 20 s on 16 vCPUs (Intel Xeon).", "Our DFT code, r²SCAN+SOC single point with density of states (15 atoms, 100 k-points, 800-point k-mesh for the density of states): 81 s on 16 vCPUs (Intel Xeon).", "Together these used 52 vCPU-minutes."]}}